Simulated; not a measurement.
{"formula": "BiI3", "space_group": "P-31m", "property": "point defect", "of": {"defect": "Gd on Bi's site"}, "method": {"name": "r²SCAN+rVV10 supercell at one k-point, searched from several starting structures in PBEsol, corrected for its size, and set against HSE06's band edges, with the 4f electrons of Gd held in the core, as many as Gd³⁺ has, but put in the valence for a final correction to the energy", "program": "VASP 6.6.1, with our DFT code for the band edges and the permittivity, and pydefect 0.10.1 for the correction", "known_error": "This sort of defect wasn't checked systematically, but donors' levels deeper than 0.1 eV were 0.4 eV from measured ones on average, and anion vacancies' 0.6 eV; any level at which the 4f shell of Gd gains or loses an electron is missing, and so is any charge that needs one; formation energies were 0.5 eV off for Schottky and Frenkel pairs, nearly all in halides, and a like calculation of neutral oxygen vacancies was 0.8 eV off. The correction for Gd's 4f electrons hasn't been checked against measurement."}, "notes": ["Charges from +2 to −2 were calculated, in a supercell of 48 atoms whose images lie 13.0 Å apart. There, at one mean-value k-point, away from Γ, VASP relaxed 14 defect structures with PBEsol, and then, with r²SCAN+rVV10, the best at each charge that the defect held. A relaxation stops, often at its first step in the second functional, once it is predicted to gain under 4 meV more in the first or 8 meV in the second, and that gain is counted. One that runs out of steps may have up to 50 meV left. The size correction (after Kumagai and Oba) uses a static permittivity of 6.0 to 17.3 by axis.", "An electron that might trap itself beside it wasn't sought. Only the nearest neighbours are listed, so longer bonds may be left out. In such a compound of Bi, HSE06's gap may be too wide as well as too narrow, and the levels' depths err with it. The edges' error also passes into the formation energies of charged states, and of those with a shallow or localised carrier.", "The remaining notes are on the crystal's structure and ground state.", "Without spin–orbit coupling, the gap in r²SCAN+rVV10 of a compound of Pb, Bi or Po can be far wider than the real one, as it is in PbTe and Bi₂Te₃.", "With spin–orbit coupling a gap in r²SCAN+rVV10 is usually too narrow, so it needn't be nearer the real one than the gap without."], "caution": "Some of these results are doubtful; see the notes after them.", "structure": {"cell": {"a": 7.532, "c": 7.001}, "sites": [["Bi", "2c", "1/3", "2/3", 0], ["I", "6k", 0.3336, 0, 0.2572]], "relaxed_in": "r²SCAN+rVV10", "starting_structure": "a calculated one from the Materials Project"}, "values": {"host_band_gap_eV": 2.88, "stable_charges": [0], "transition_levels": [], "formation_energy_with_fermi_level_at_valence_band_top_eV": {"0": 0.04}, "formation_energy_with_fermi_level_in_mid_gap_eV": 0.04, "growth_for_these_energies": {"chemical_potentials_from_elements_at_0_K_eV": {"Gd": -4.34, "Bi": 0.0}, "in_equilibrium_with": ["elemental Bi", "solid GdI₃ (structure by analogy)"]}}, "ground_state": {"method": "r²SCAN+rVV10", "program": "our DFT code", "energy_above_hull_meV_per_atom": 0, "magnetic_order": "none"}, "notes_on_the_results": {"notes": ["Aligned by the mean electrostatic potential, HSE06's valence-band top lies 0.23 eV below r²SCAN+rVV10's, and its conduction-band bottom 0.10 eV above r²SCAN+rVV10's, whose gap is 2.55 eV with the supercell's settings. These values leave out spin–orbit coupling, which narrows the ground state's gap by 1.29 eV. Unless it is said below, a deep level stays put while those edges move, so its depth changes by that edge's shift.", "At a charge of 0, it has 6 I at 3.04 Å, where Bi had 6 I at 3.09 Å. At a charge of +1 the defect has the localised hole. It is shared by two I, which close from 4.24 to 3.43 Å and hold 44% and 42% of its orbital.", "By these energies the crystal can't form from I₂ at 1000 K and 1 bar (−1.06 eV for I), so the growth that needs the least of that gas is taken, whether or not it is the best.", "The following capture's numbers are only for information, and aren't settled, since the energy of one of its two charges isn't. At a charge of +1 the defect can capture an electron from the conduction-band bottom, which frees 2.52 eV. The atoms then move, by 10.5 amu^½ Å in mass-weighted distance, and give 0.77 eV to phonons, so the emission peaks at 1.75 eV. Of that relaxation, 0.13 eV is the correction for the cell's size, mostly for the ions' polarisation beyond it. The motion and its forces are only those within the cell. By the forces that set off that motion, the phonons' mean energy is 13 meV, and so the Huang–Rhys factor is 59. That makes the band 0.24 eV wide at half its height in the cold, and 0.48 eV at 300 K. The two states' parabolas cross 1.00 eV up, which is the classical barrier to capture without light. Any error in HSE06's gap passes into these energies.", "The 4f electrons of Gd are held in the core, so any band edge, level or trapping that they would bring is left out. But the competing phases have those electrons in the valence. So VASP repeated the finished supercell that way at a charge of 0, with the atoms held and seven more unpaired electrons, and likewise the ferromagnetic metal. That moved the formation energy by +0.15 eV at 0, which the energies here include. The change at 0 is taken to hold at a charge of +1 too, where Gd's own state is much the same.", "A hole traps itself beside it by 0.36 eV, and in the perfect crystal by 0.34 eV, so the defect hardly binds it, and the energy and levels at a charge of +1 aren't counted.", "These numbers aren't settled, and are only for information. With the Fermi level at the valence-band top, the formation energy came out at −0.32 eV at a charge of +1. A localised carrier's energy is from an orbital of the distorted cell without it, and moves with its band edge from r²SCAN to HSE06. Counted from the valence-band top, the runs put the level (+1/0) at 0.36 eV."]}, "run_times": {"this_property": ["Our DFT code, r²SCAN single point, 2 runs (8 atoms): 8 s (36 k-points) and 12 s (150 k-points) on 4 vCPUs (AMD EPYC).", "Our DFT code, r²SCAN single point with band energies, 3 runs (8 atoms, 36 k-points): from 8 s (bands at 3 k-points) to 15 s (bands at 38 k-points) on 4 vCPUs (AMD EPYC), summing to 34 s.", "Our DFT code, HSE06 single point (8 atoms, 36 k-points): 43 s on 16 vCPUs (AMD EPYC).", "Our DFT code, r²SCAN single point with band energies (8 atoms, 4×4×4 k-mesh, bands at 4 k-points): 11 s on 4 vCPUs (AMD EPYC).", "Our DFT code, r²SCAN DFPT Γ-point phonons, permittivity and Born charges with their ground state (8 atoms, 4×4×4 k-mesh, further k-points of its own for the field's response): 37 s on 16 vCPUs (AMD EPYC).", "pydefect, finite-size charge corrections, 15 runs: 2 to 4 s each on 4 vCPUs, summing to 44 s.", "Its runs, timed or not, include those on the perfect crystal, and any on an element, but not those behind its hull of competing phases."]}}